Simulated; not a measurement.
{"formula": "Co2RuZnN", "space_group": "P4/mmm", "property": "altermagnetism and spin splitting", "method": {"name": "r²SCAN", "program": "dft", "known_error": "Its classing of a given order agreed with a second analysis for all 137 antiferromagnets in our tests, so it is as sure as the calculated order and structure."}, "notes": ["The remaining notes are on the crystal's structure and ground state.", "r²SCAN can give a metal moments that are too large, or that the real one lacks, and can choose the wrong order."], "values": {"is_altermagnet": false, "largest_spin_moment_within_a_sphere_μB": 1.29, "best_other_order_less_best_altermagnet_meV_per_magnetic_atom": -170}, "structure": {"cell": {"a": 3.743, "c": 3.96}, "sites": [["Co", "2e", 0, 0.5, 0.5], ["Ru", "1a", 0, 0, 0], ["Zn", "1c", 0.5, 0.5, 0], ["N", "1b", 0, 0, 0.5]], "relaxed_in": "r²SCAN", "starting_structure": "a calculated one from the Alexandria database"}, "ground_state": {"method": "r²SCAN", "program": "dft", "energy_above_hull_meV_per_atom": 48, "magnetic_order": "antiferromagnetic"}, "notes_on_the_results": {"notes": ["In the calculated order, spins are parallel out to 3.74 Å, and opposed in all of the Co–Co pairs at 3.96 Å and in all at 4.76 Å. The real crystal's pattern can be another.", "It isn't an altermagnet, since a translation takes one spin's atoms to the other's, which makes the two spins' bands the same at every k-point. Of the orders that were searched, the best altermagnet lies 170 meV per Co higher. That compares the best order of each sort on the structure and k-points of the search's rougher runs, and so leaves out what each gains by relaxing."]}}